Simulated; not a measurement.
{"formula": "Y2Au6Al3", "space_group": "R-3c", "property": "relaxed structure and formation energy", "method": {"name": "r²SCAN", "program": "our DFT code", "known_error": "On alloys and other crystals with few anions or none in our tests, it missed measured formation enthalpies by 0.05 eV per atom and volumes by 1.5% on average. Its competing phases and elements may have used any of our builds. Put on one zero, their energies agreed within 0.13 meV per atom in nine of ten, but about one magnetic run in fifty ended in another state."}, "notes": ["A learned potential took the relaxation's first steps, and DFT finished it. No distortion of lower symmetry was looked for, except any that an order of spins or orbitals brings, so the crystal may be unstable against one.", "The values with spin–orbit coupling rest on a further run, with no atom moved. All the others leave it out. In our tests on six compounds, our DFT code and VASP differed by 0.01 eV per atom on average in the coupling's effect on the formation energy.", "The hull is built from a list of measured and predicted phases of these elements, in the same method. Most of those were relaxed by a learned potential and then loosely by DFT, which in a few left the potential's cell as it was.", "In our tests the cohesive energies of 22 transition metals missed by 0.4 eV per atom on average, and a compound carries its elements' errors in proportion.", "The states at the Fermi level are averaged over about 0.1 eV.", "The formation energy is relative to hcp Y (ferromagnetic in r²SCAN, unlike the real metal; the moments lower that metal by about 40 meV per Y atom), fcc Au and fcc Al.", "Our list of phases has no other structure of this formula, so none was compared."], "structure": {"cell": {"a": 8.178, "c": 21.84}, "sites": [["Y", "12c", 0, 0, 0.0902], ["Au", "36f", 0.0139, 0.3653, 0.3507], ["Al", "18e", 0.2003, 0, 0.25]], "relaxed_in": "r²SCAN", "before_relaxation": {"source": "a guess, made by putting other elements into another crystal's structure, and relaxing or resizing it with learned potentials", "space_group": "R-3c", "cell": {"a": 8.234, "c": 21.604}, "sites": [["Y", "12c", 0, 0, 0.0924], ["Au", "36f", 0.0078, 0.3597, 0.3509], ["Al", "18e", 0.1954, 0, 0.25]]}}, "values": {"formation_energy_eV_per_atom": -0.73, "energy_above_hull_meV_per_atom": 0, "cohesive_energy_eV_per_atom": 4.33, "band_gap_eV": 0.0, "states_at_fermi_level_per_eV_per_atom": 0.4, "unenhanced_sommerfeld_coefficient_mJ_per_K2_per_mol_of_atoms": 0.95, "density_g_per_cm3": 11.35, "volume_Å3_per_atom": 19.17, "magnetic_order": "none", "formation_energy_with_spin_orbit_eV_per_atom": -0.764, "band_gap_with_spin_orbit_eV": 0.0, "states_at_fermi_level_with_spin_orbit_per_eV_per_atom": 0.39, "dimensions_of_bonding": 3, "is_polar": false, "nearest_neighbours_Å": {"Au–Al": 2.55, "Y–Au": 3.15}, "neighbours": {"Y": "12 Au at 3.15 to 3.59 Å, 3 Al at 3.41 Å and 1 Y at 3.94 Å [3 more Al at 3.85 Å]", "Au": "3 Al (1 at 2.55, 1 at 2.59 and 1 at 2.72 Å), 4 Au (2 at 2.82, 1 at 2.89 and 1 at 2.90 Å) and 4 Y at 3.15 to 3.59 Å", "Al": "6 Au (2 at 2.55, 2 at 2.59 and 2 at 2.72 Å), 2 Al at 2.84 Å and 2 Y at 3.41 Å"}, "lowest_mixture_of_other_formulas": [{"formula": "Y2Au9Al3", "space_group": "C2/c", "share_of_atoms": 0.509, "formation_energy_eV_per_atom": -0.651, "structure_is_from": "Alexandria"}, {"formula": "YAu2Al2", "space_group": "P4/nmm", "share_of_atoms": 0.409, "formation_energy_eV_per_atom": -0.786, "structure_is_by_analogy": true}, {"formula": "YAu2", "space_group": "I4/mmm", "share_of_atoms": 0.082, "formation_energy_eV_per_atom": -0.919, "structure_is_from": "the Materials Project"}], "energy_above_that_mixture_meV_per_atom": -2}, "notes_on_the_results": {"notes": ["The relaxed crystal is itself among the listed phases, one built by analogy with a form of Eu₂Au₆Al₃.", "No lower state came from starting with parallel or opposed spins."]}, "run_times": {"relaxation_and_ground_state": ["The learned potential PET-MAD, first guess at the structure, which DFT may not use (22 atoms): 13 s on 4 vCPUs (Intel Xeon).", "Our DFT code, r²SCAN single point, 3 runs (22 atoms): from 9 s (108 k-points, light settings) to 45 s (3×3×3 k-mesh, spin-polarised) on 4 vCPUs, summing to 63 s.", "Our DFT code, r²SCAN single point, 9 runs: from 9 s (22 atoms, 108 k-points, spin-polarised, light settings) to 83 s (44 atoms, 54 k-points, spin-polarised, light settings) on 16 vCPUs (Intel Xeon), summing to 4.3 min.", "Our DFT code, r²SCAN relaxation (22 atoms, 98 k-points, 6 steps): 26 s on 16 vCPUs (Intel Xeon).", "Our DFT code, r²SCAN single point with band energies (22 atoms, 5×5×5 k-mesh, bands at 65 k-points): 24 s on 16 vCPUs (Intel Xeon).", "Our DFT code, r²SCAN single point with density of states (22 atoms, 4×4×4 k-mesh, 8×8×8 k-mesh for the density of states): 29 s on 16 vCPUs (Intel Xeon).", "Our DFT code, r²SCAN+SOC single point with density of states (22 atoms, 4×4×4 k-mesh, 8×8×8 k-mesh for the density of states): 84 s on 16 vCPUs (Intel Xeon).", "Together these used 1.9 vCPU-hours."]}}